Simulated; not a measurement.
{"formula": "C8H12Cl3N5Os", "space_group": "C2/c", "property": "spin–orbit splittings at the band edges", "method": {"name": "r²SCAN with spin–orbit coupling", "program": "dft", "known_error": "In our tests on 11 semiconductors with no atom heavier than tellurium, r²SCAN's split-off energies were typically 5% under the measured ones (in Carrier and Wei, arXiv:cond-mat/0403409), while its gaps are usually too narrow, and its spin splittings have had only one test against measurement (Sakano et al., arXiv:1205.3005)."}, "notes": ["The bands, and so the gap, were made self-consistent with spin–orbit coupling, with no atom moved.", "The crystal has an inversion, which with time reversal keeps every level twofold, so no band's spins are split.", "Coordinates of k are in the reciprocal axes of the conventional cell.", "The remaining notes are on the crystal's structure and ground state.", "In a crystal of molecules, the gap in r²SCAN+rVV10 was typically 35 to 45% narrower than by G₀W₀ in our tests."], "structure": {"cell": {"a": 9.885, "b": 15.028, "c": 8.66, "beta": 96.46}, "sites": [["Os", "4e", 0, 0.1751, 0.25], ["C", "8f", 0.1146, 0.3451, 0.9228], ["C", "8f", 0.1556, 0.4617, 0.1472], ["C", "8f", 0.1936, 0.4021, 0.0227], ["C", "8f", 0.2021, 0.3095, 0.8241], ["N", "4e", 0, 0.2838, 0.25], ["N", "8f", 0.1721, 0.1581, 0.1381], ["N", "8f", 0.1792, 0.1029, 0.0165], ["H", "8f", 0.0077, 0.3317, 0.9239], ["H", "8f", 0.0452, 0.4659, 0.1397], ["H", "8f", 0.0952, 0.0699, 0.9662], ["H", "8f", 0.1833, 0.2632, 0.7287], ["H", "8f", 0.1943, 0.4368, 0.2624], ["H", "8f", 0.198, 0.4719, 0.6353], ["Cl", "4e", 0, 0.0026, 0.25], ["Cl", "8f", 0.1348, 0.154, 0.4896]], "relaxed_in": "r²SCAN+rVV10", "starting_structure": "a measured one from the Crystallography Open Database"}, "values": {"r²SCAN_gap_without_the_coupling_eV": 2.17, "r²SCAN_gap_with_the_coupling_eV": 2.13, "valence_top_at": "near k = (0.58, 0, −0.33)", "conduction_bottom_at": "near k = (0.5, 0, −0.5)", "valence_spin_splitting_meV": 0, "valence_spin_splitting_coefficient_α_eV_Å": 0, "conduction_spin_splitting_meV": 0, "conduction_spin_splitting_coefficient_α_eV_Å": 0}, "ground_state": {"method": "r²SCAN+rVV10", "program": "dft", "energy_above_hull_meV_per_atom": 285, "magnetic_order": "none"}, "notes_on_the_results": {"notes": ["Without the coupling, neither edge is a threefold level that lies clear of the other bands, so no split-off energy is given.", "The remaining notes are on the crystal's structure and ground state.", "Its volume ends 6% smaller than in the measured structure from which it began. The calculation leaves out thermal and zero-point expansion."]}, "run_times": {"this_property": ["r²SCAN single point, 2 runs (58 atoms): 14 s (16 k-points) and 14 s (72 k-points) on 16 vCPUs.", "r²SCAN single point with band energies, 2 runs (58 atoms, 16 k-points): 15 s (bands at 41 k-points) and 23 s (bands at 61 k-points) on 16 vCPUs.", "r²SCAN+SOC single point with band energies (58 atoms, 16 k-points, with a search for the band edges over many further k-points): 36 s on 16 vCPUs (Intel Xeon).", "Together these used 27 vCPU-minutes."]}}